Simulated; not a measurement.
{"series": "Mo through openings in monolayer 1H-MoS₂", "what_changes": "the opening", "about": "These values are gathered from the members' own records, and the series may have further members that aren't given here. A pair of members is compared in the methods that have both. The methods disagree on it if two put it in opposite orders, each by more than any stated margin, and it's otherwise too close to tell if one is within that margin. Signs are counted likewise. A percentage is null where the mean size is within the margin. Agreement between methods doesn't show that they're right.", "quantities": [{"quantity": "the barrier for one neutral atom to pass through, from where it lands on the upper face (0 where it falls into the opening; a low one can hide a deep trap, as it leaves out the energy to get away), in eV", "methods_and_checks": ["Plane-wave PAW DFT in our DFT code, on a neutral, free-standing sheet. r²SCAN+rVV10 (in TaS₂ and NbS₂, rev-vdW-DF2) relaxed the minima and paths, which the learned potential PET-MAD-S 1.6 proposed, and the other functionals are single points at its structures. The barriers are unchecked, as we found no measured one for a metal's passage through a known opening. Against related measurements, mostly on supported sheets or bulk crystals, r²SCAN+rVV10 missed two of our marks. Taking a top under the free atom's energy plus 0.3 eV as passable, it gave 4 of 5 reported outcomes (3 of them inferred with DFT's help), but not the only one that was blocked, Au at bilayer silica. For K on graphene it gave a binding 46% (0.46 eV) stronger, and a height just over 7% lower, than those on graphite, against marks of 25% and 7%. It met our marks on 6 bond lengths in graphene's holes (1.2% off on average; 4 are EXAFS fits of N-doped carbon powders) and on adatoms' sites and magnetism (5 of 6 right, but not Co's site). The search can miss a lower path or minimum. A second one, with other random starts and twice the effort, moved 5 of 58 random cases' barriers by over 0.1 eV: one down by 0.4 eV (53%), and four up by 8 to 14%. Another learned potential led DFT to a barrier over 0.1 eV lower in 2 of 27 (by 4 to 5%), and to such a deeper minimum in 1 of 28 (by 7% of its binding). Cells about twice as large moved 10 barriers by 0.05 eV on average (1.5% of their mean, but 45% of the smallest), and their binding energies by up to 7%, though the cases that depend most on the k-mesh weren't among them. In 4 cases VASP, on the same structures, differed by up to 0.02 eV in the barrier (at most 8%) and up to 0.13 eV in the binding energy (29% of that one)."], "members": [{"member": "Nb in place of one Mo", "note": "A trap lies on the path, out of which the atom has to climb about 3.2 eV in r²SCAN+rVV10, more than the barrier from above. In r²SCAN+rVV10 the cell's moment is 5 μB at the upper landing and 1 at the top, so the barrier assumes that the spin changes freely on the way.", "r²SCAN+rVV10": 3.05, "HSE06+rVV10": 3.01, "rev-vdW-DF2": 2.37, "RPBE": 2.88}, {"member": "O in place of both S atoms of one column", "note": "A trap lies on the path, out of which the atom has to climb about 3.7 eV in r²SCAN+rVV10, more than the barrier from above. In r²SCAN+rVV10 the cell's moment is 4 μB at the upper landing and 0 at the top, so the barrier assumes that the spin changes freely on the way.", "r²SCAN+rVV10": 2.35, "HSE06+rVV10": 2.12, "rev-vdW-DF2": 1.81, "RPBE": 2.29}, {"member": "O in place of one S of the upper face", "note": "A trap lies on the path, out of which the atom has to climb about 2.4 eV in r²SCAN+rVV10, more than the barrier from above. On the way from below the atom meets a trap, out of which it has to climb about 3.2 eV in r²SCAN+rVV10, more than the barrier from that side. In r²SCAN+rVV10 the cell's moment is 4 μB at the upper landing and 0 at the top, so the barrier assumes that the spin changes freely on the way.", "r²SCAN+rVV10": 2.26, "HSE06+rVV10": 1.78, "rev-vdW-DF2": 1.89, "RPBE": 2.34}, {"member": "Re in place of one Mo", "note": "A trap lies on the path, out of which the atom has to climb about 3.0 eV in r²SCAN+rVV10, more than the barrier from above. In r²SCAN+rVV10 the cell's moment is 3 μB at the upper landing and 1 at the top, so the barrier assumes that the spin changes freely on the way.", "r²SCAN+rVV10": 1.62, "HSE06+rVV10": 1.05, "rev-vdW-DF2": 1.48, "RPBE": 1.91}, {"member": "a 21.8° tilt boundary of pentagons and heptagons, with Mo–Mo bonds", "note": "In r²SCAN+rVV10 the opening holds the atom 3.6 eV more tightly than the perfect sheet does, so getting away costs more than passing.", "r²SCAN+rVV10": 0.62, "HSE06+rVV10": 0.49, "rev-vdW-DF2": 0.53, "RPBE": 0.67}, {"member": "a 21.8° tilt boundary of pentagons and heptagons, with S–S bonds", "note": "From above the atom relaxes as far as it does from below, so no barrier was found on the way in. What holds it back is the depth of its minimum. In r²SCAN+rVV10 the opening holds the atom 6.0 eV more tightly than the perfect sheet does, so getting away costs more than passing.", "r²SCAN+rVV10": 0.0}, {"member": "no defect", "note": "A trap lies on the path, out of which the atom has to climb about 3.3 eV in r²SCAN+rVV10, more than the barrier from above. In r²SCAN+rVV10 the cell's moment is 4 μB at the upper landing and 2 at the top, so the barrier assumes that the spin changes freely on the way. At the top an electronic state lies 0.10 eV under the one that the band followed. Its energy is given, though the structure isn't that state's own saddle.", "r²SCAN+rVV10": 2.09, "HSE06+rVV10": 1.69, "rev-vdW-DF2": 1.87, "RPBE": 2.33}, {"member": "one Mo vacancy", "note": "From above the atom relaxes as far as it does from below, so no barrier was found on the way in. What holds it back is the depth of its minimum. Another drop stopped further out, at a height of 2.2 Å and 7.9 eV higher in r²SCAN+rVV10, and the hop in from there wasn't climbed. In r²SCAN+rVV10 the opening holds the atom 12.4 eV more tightly than the perfect sheet does, so getting away costs more than passing.", "r²SCAN+rVV10": 0.0}, {"member": "one S vacancy in the upper face", "note": "On the way from below the atom meets a trap, out of which it has to climb about 3.7 eV in r²SCAN+rVV10, more than the barrier from that side. In r²SCAN+rVV10 the cell's moment is 2 μB at the upper landing and 0 at the top, so the barrier assumes that the spin changes freely on the way.", "r²SCAN+rVV10": 3.73, "HSE06+rVV10": 3.64, "rev-vdW-DF2": 3.34, "RPBE": 3.65}, {"member": "two S vacancies, one in each face and as close as they can be", "note": "In r²SCAN+rVV10 the cell's moment is 2 μB at the upper landing and 0 at the top, so the barrier assumes that the spin changes freely on the way.", "r²SCAN+rVV10": 2.69, "HSE06+rVV10": 2.62, "rev-vdW-DF2": 2.47, "RPBE": 2.79}, {"member": "two neighbouring S vacancies in the upper face", "note": "On the way from below the atom meets a trap, out of which it has to climb about 2.8 eV in r²SCAN+rVV10, more than the barrier from that side.", "r²SCAN+rVV10": 2.85, "HSE06+rVV10": 2.6, "rev-vdW-DF2": 2.74, "RPBE": 2.99}, {"member": "a vacancy of one Mo and three of its S neighbours (cut from the upper face)", "note": "The lowest drop from below turned the rebuilt opening over, by moving one of its atoms across the sheet. The guest can pass without that, so the lower landing is taken instead as a minimum on the path, at about the same height, which has about the same energy in r²SCAN+rVV10 on the coarser k-mesh. In r²SCAN+rVV10 the opening holds the atom 5.8 eV more tightly than the perfect sheet does, so getting away costs more than passing. The program couldn't confirm that the top is a first-order saddle.", "r²SCAN+rVV10": 0.14, "HSE06+rVV10": 0.19, "rev-vdW-DF2": 0.15, "RPBE": 0.07}, {"member": "two neighbouring empty S columns", "note": "A trap lies on the path, out of which the atom has to climb about 1.7 eV in r²SCAN+rVV10, more than the barrier from above. In r²SCAN+rVV10 the opening holds the atom 3.7 eV more tightly than the perfect sheet does, so getting away costs more than passing.", "r²SCAN+rVV10": 1.46, "HSE06+rVV10": 1.31, "rev-vdW-DF2": 1.52, "RPBE": 1.59}, {"member": "three empty S columns about one ring", "note": "In r²SCAN+rVV10 the opening holds the atom 4.2 eV more tightly than the perfect sheet does, so getting away costs more than passing.", "r²SCAN+rVV10": 1.91, "HSE06+rVV10": 1.89, "rev-vdW-DF2": 1.78, "RPBE": 2.07}, {"member": "a vacancy of one Mo and all its six S neighbours", "note": "In r²SCAN+rVV10 the opening holds the atom 5.3 eV more tightly than the perfect sheet does, so getting away costs more than passing. ", "r²SCAN+rVV10": 0.55, "HSE06+rVV10": 0.31, "rev-vdW-DF2": 0.7, "RPBE": 0.78}], "agreement": {"margin": 0.1, "all methods": {"on_each_member's_sign": {"agree": 12, "disagree": 0, "too_close_to_tell": 1}, "on_each_pair's_order": {"agree": 67, "disagree": 5, "too_close_to_tell": 6}}, "HSE06+rVV10 against r²SCAN+rVV10": {"on_each_member's_sign": {"agree": 13, "disagree": 0}, "on_each_pair's_order": {"agree": 71, "disagree": 3, "too_close_to_tell": 4}, "mean_difference": -0.202, "mean_absolute_difference_as_percent_of_the_mean_size": 10.7, "mean_absolute_difference_in_changes_between_members_as_percent_of_their_mean_size": 17.3}, "rev-vdW-DF2 against r²SCAN+rVV10": {"on_each_member's_sign": {"agree": 13, "disagree": 0}, "on_each_pair's_order": {"agree": 69, "disagree": 1, "too_close_to_tell": 8}, "mean_difference": -0.205, "mean_absolute_difference_as_percent_of_the_mean_size": 12.3, "mean_absolute_difference_in_changes_between_members_as_percent_of_their_mean_size": 22.1}, "RPBE against r²SCAN+rVV10": {"on_each_member's_sign": {"agree": 12, "disagree": 0, "too_close_to_tell": 1}, "on_each_pair's_order": {"agree": 72, "disagree": 1, "too_close_to_tell": 5}, "mean_difference": 0.08, "mean_absolute_difference_as_percent_of_the_mean_size": 7.1, "mean_absolute_difference_in_changes_between_members_as_percent_of_their_mean_size": 13.3}}}, {"quantity": "the atom's binding energy in the deepest minimum that was found at the opening with the sheet's atoms in their places, from the free atom (positive where it binds), in eV", "methods_and_checks": ["Plane-wave PAW DFT in our DFT code, on a neutral, free-standing sheet. r²SCAN+rVV10 (in TaS₂ and NbS₂, rev-vdW-DF2) relaxed the minima and paths, which the learned potential PET-MAD-S 1.6 proposed, and the other functionals are single points at its structures. The barriers are unchecked, as we found no measured one for a metal's passage through a known opening. Against related measurements, mostly on supported sheets or bulk crystals, r²SCAN+rVV10 missed two of our marks. Taking a top under the free atom's energy plus 0.3 eV as passable, it gave 4 of 5 reported outcomes (3 of them inferred with DFT's help), but not the only one that was blocked, Au at bilayer silica. For K on graphene it gave a binding 46% (0.46 eV) stronger, and a height just over 7% lower, than those on graphite, against marks of 25% and 7%. It met our marks on 6 bond lengths in graphene's holes (1.2% off on average; 4 are EXAFS fits of N-doped carbon powders) and on adatoms' sites and magnetism (5 of 6 right, but not Co's site). The search can miss a lower path or minimum. A second one, with other random starts and twice the effort, moved 5 of 58 random cases' barriers by over 0.1 eV: one down by 0.4 eV (53%), and four up by 8 to 14%. Another learned potential led DFT to a barrier over 0.1 eV lower in 2 of 27 (by 4 to 5%), and to such a deeper minimum in 1 of 28 (by 7% of its binding). Cells about twice as large moved 10 barriers by 0.05 eV on average (1.5% of their mean, but 45% of the smallest), and their binding energies by up to 7%, though the cases that depend most on the k-mesh weren't among them. In 4 cases VASP, on the same structures, differed by up to 0.02 eV in the barrier (at most 8%) and up to 0.13 eV in the binding energy (29% of that one)."], "members": [{"member": "Nb in place of one Mo", "note": "In r²SCAN+rVV10 a minimum with an atom of the sheet out of its place lies 0.25 eV deeper.", "r²SCAN+rVV10": 2.79, "HSE06+rVV10": 3.07, "rev-vdW-DF2": 3.05, "RPBE": 2.28}, {"member": "O in place of both S atoms of one column", "r²SCAN+rVV10": 2.9, "HSE06+rVV10": 3.01, "rev-vdW-DF2": 3.63, "RPBE": 2.38}, {"member": "O in place of one S of the upper face", "r²SCAN+rVV10": 2.52, "HSE06+rVV10": 2.59, "rev-vdW-DF2": 3.28, "RPBE": 2.08}, {"member": "Re in place of one Mo", "note": "In r²SCAN+rVV10 a minimum with an atom of the sheet out of its place lies 0.43 eV deeper.", "r²SCAN+rVV10": 2.75, "HSE06+rVV10": 2.7, "rev-vdW-DF2": 3.52, "RPBE": 2.39}, {"member": "a 21.8° tilt boundary of pentagons and heptagons, with Mo–Mo bonds", "r²SCAN+rVV10": 4.8, "HSE06+rVV10": 5.14, "rev-vdW-DF2": 5.47, "RPBE": 4.26}, {"member": "a 21.8° tilt boundary of pentagons and heptagons, with S–S bonds", "r²SCAN+rVV10": 7.17, "HSE06+rVV10": 7.77, "rev-vdW-DF2": 7.87, "RPBE": 6.39}, {"member": "no defect", "note": "In r²SCAN+rVV10 a minimum with an atom of the sheet out of its place lies 0.74 eV deeper. At the top an electronic state lies 0.10 eV under the one that the band followed. Its energy is given, though the structure isn't that state's own saddle.", "r²SCAN+rVV10": 1.66, "HSE06+rVV10": 1.67, "rev-vdW-DF2": 2.47, "RPBE": 1.31}, {"member": "one Mo vacancy", "r²SCAN+rVV10": 13.54, "HSE06+rVV10": 14.28, "rev-vdW-DF2": 13.93, "RPBE": 12.63}, {"member": "one S vacancy in the upper face", "r²SCAN+rVV10": 3.69, "HSE06+rVV10": 3.9, "rev-vdW-DF2": 4.24, "RPBE": 3.15}, {"member": "two S vacancies, one in each face and as close as they can be", "r²SCAN+rVV10": 3.54, "HSE06+rVV10": 3.79, "rev-vdW-DF2": 4.19, "RPBE": 3.07}, {"member": "two neighbouring S vacancies in the upper face", "r²SCAN+rVV10": 4.15, "HSE06+rVV10": 4.23, "rev-vdW-DF2": 4.82, "RPBE": 3.72}, {"member": "a vacancy of one Mo and three of its S neighbours (cut from the upper face)", "note": "The program couldn't confirm that the top is a first-order saddle.", "r²SCAN+rVV10": 7.01, "HSE06+rVV10": 6.95, "rev-vdW-DF2": 7.85, "RPBE": 6.77}, {"member": "two neighbouring empty S columns", "r²SCAN+rVV10": 4.87, "HSE06+rVV10": 5.04, "rev-vdW-DF2": 5.58, "RPBE": 4.43}, {"member": "three empty S columns about one ring", "r²SCAN+rVV10": 5.38, "HSE06+rVV10": 5.24, "rev-vdW-DF2": 6.38, "RPBE": 5.1}, {"member": "a vacancy of one Mo and all its six S neighbours", "r²SCAN+rVV10": 6.5, "HSE06+rVV10": 5.98, "rev-vdW-DF2": 7.51, "RPBE": 6.59}], "agreement": {"margin": 0.1, "all methods": {"on_each_member's_sign": {"agree": 15, "disagree": 0}, "on_each_pair's_order": {"agree": 96, "disagree": 4, "too_close_to_tell": 5}}, "HSE06+rVV10 against r²SCAN+rVV10": {"on_each_member's_sign": {"agree": 15, "disagree": 0}, "on_each_pair's_order": {"agree": 101, "disagree": 0, "too_close_to_tell": 4}, "mean_difference": 0.139, "mean_absolute_difference_as_percent_of_the_mean_size": 5.0, "mean_absolute_difference_in_changes_between_members_as_percent_of_their_mean_size": 11.2}, "rev-vdW-DF2 against r²SCAN+rVV10": {"on_each_member's_sign": {"agree": 15, "disagree": 0}, "on_each_pair's_order": {"agree": 100, "disagree": 1, "too_close_to_tell": 4}, "mean_difference": 0.701, "mean_absolute_difference_as_percent_of_the_mean_size": 14.4, "mean_absolute_difference_in_changes_between_members_as_percent_of_their_mean_size": 7.3}, "RPBE against r²SCAN+rVV10": {"on_each_member's_sign": {"agree": 15, "disagree": 0}, "on_each_pair's_order": {"agree": 98, "disagree": 2, "too_close_to_tell": 5}, "mean_difference": -0.448, "mean_absolute_difference_as_percent_of_the_mean_size": 9.4, "mean_absolute_difference_in_changes_between_members_as_percent_of_their_mean_size": 8.2}}}]}